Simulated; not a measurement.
{"formula": "LaRu2B6", "space_group": "Immm", "property": "Mössbauer parameters", "of": {"nucleus": "99Ru"}, "method": {"name": "r²SCAN", "program": "dft", "known_error": "In our tests its isomer shifts missed 11 measured ones by 0.06 mm/s on average, of a range of 1.9."}, "notes": ["The parameters are for atoms at rest. Velocities are for the γ ray of 89.4 keV. The coupling is eQVzz, for the excited level's tabulated quadrupole moment Q of +231 mb (Stone, IAEA, INDC(NDS)-0833, 2021).", "The isomer shift is against Ru metal, from the density at the nucleus by a straight line that is fitted to the measured shifts of 11 sites. Four of those are complex ions, which we calculated in salts of our own choice. We haven't compared this nucleus's calculated couplings with measured ones.", "Where the asymmetry is near 1, the signs and Vzz's axis say little."], "structure": {"cell": {"a": 3.323, "b": 6.56, "c": 8.519}, "sites": [["La", "2a", 0, 0, 0], ["Ru", "4j", 0.5, 0, 0.3399], ["B", "4h", 0, 0.1418, 0.5], ["B", "8l", 0, 0.2357, 0.3071]], "relaxed_in": "r²SCAN", "starting_structure": "a calculated one from the Alexandria database"}, "values": {"sites": {"Ru": {"isomer_shift_mm_per_s": -0.24, "quadrupole_coupling_mm_per_s": -0.3, "Vzz_1e21_V_per_m2": -3.88, "asymmetry": 0.89, "Vzz_axis": "along c"}}}, "ground_state": {"method": "r²SCAN", "program": "dft", "energy_above_hull_meV_per_atom": 108, "magnetic_order": "none"}, "notes_on_the_results": {"notes": ["By Löwdin's projections, Ru's d orbitals hold 7.09 electrons, and dxy + dx²−y² − (dxz + dyz)/2 − dz² is −0.05, with z along the axis of Vzz. These counts move charge from anions to cations, so they compare only between sites with like neighbours, and to about 0.03 electron. A positive imbalance makes Vzz more positive, but uneven p orbitals, which aren't counted, often outweigh it."]}, "run_times": {"this_property": ["r²SCAN single point with electric field gradients, 2 runs (9 atoms): 5 s (2,160 k-points) and 9 s (5,120 k-points) on 16 vCPUs (AMD EPYC).", "r²SCAN single point (9 atoms, 1,152 k-points): 14 s on 4 vCPUs (Intel Xeon).", "Together these used 4.7 vCPU-minutes."]}}